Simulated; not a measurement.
{"formula": "C12H16Cl2N2O", "space_group": "P-1", "property": "refractive index and optical absorption", "method": {"name": "r²SCAN+rVV10 by independent particles, moved to HSE06's gap, without excitons, local fields, phonons or spin–orbit coupling", "program": "dft", "known_error": "In our tests on three crystals of molecules or rare-gas atoms the refractive index was 6 to 9% too high, partly because their relaxed cells are denser than the measured ones."}, "notes": ["Local fields, which are strong in a molecule or a molecular ion, would lower the index most along its bonds, and can halve the birefringence, though they hardly changed a carbonate's.", "The onsets rest on HSE06's gap, which is too narrow in such crystals, and leave out excitons, which lower a real edge and so take back much of that error, or reverse it. In our two tests, that gap lay 0.3 and 0.4 eV above the measured edge of absorption.", "Coordinates of k are in the reciprocal axes of the conventional cell.", "The remaining notes are on the crystal's structure and ground state.", "In a crystal of molecules, the gap in r²SCAN+rVV10 was typically 35 to 45% narrower than by G₀W₀ in our tests."], "structure": {"cell": {"a": 7.243, "b": 7.846, "c": 12.697, "alpha": 78.85, "beta": 73.88, "gamma": 68.7}, "sites": [["C", "2i", 0.0713, 0.2639, 0.4967], ["C", "2i", 0.1017, 0.2526, 0.6799], ["C", "2i", 0.1044, 0.7834, 0.462], ["C", "2i", 0.1449, 0.8262, 0.1652], ["C", "2i", 0.1682, 0.9968, 0.1261], ["C", "2i", 0.1742, 0.8127, 0.35], ["C", "2i", 0.1786, 0.2811, 0.5677], ["C", "2i", 0.1881, 0.4993, 0.1356], ["C", "2i", 0.1991, 0.688, 0.0967], ["C", "2i", 0.2492, 0.0296, 0.0153], ["C", "2i", 0.2791, 0.7322, 0.9863], ["C", "2i", 0.3743, 0.3206, 0.5271], ["H", "2i", 0.0304, 0.5005, 0.1603], ["H", "2i", 0.1281, 0.2839, 0.4083], ["H", "2i", 0.1198, 0.1014, 0.1818], ["H", "2i", 0.1763, 0.2631, 0.7405], ["H", "2i", 0.1853, 0.7956, 0.5186], ["H", "2i", 0.2285, 0.6394, 0.7356], ["H", "2i", 0.2603, 0.4389, 0.2053], ["H", "2i", 0.2668, 0.4123, 0.0686], ["H", "2i", 0.2815, 0.815, 0.695], ["H", "2i", 0.2742, 0.1575, 0.975], ["H", "2i", 0.3097, 0.8498, 0.3109], ["H", "2i", 0.3281, 0.6346, 0.9255], ["H", "2i", 0.3721, 0.9175, 0.8649], ["H", "2i", 0.3835, 0.3969, 0.4455], ["H", "2i", 0.3952, 0.395, 0.5848], ["H", "2i", 0.4988, 0.1895, 0.5202], ["O", "2i", 0.1768, 0.7622, 0.6978], ["N", "2i", 0.0706, 0.7921, 0.2819], ["N", "2i", 0.302, 0.8966, 0.9499], ["Cl", "2i", 0.362, 0.3822, 0.8301], ["Cl", "2i", 0.4831, 0.0895, 0.2871]], "relaxed_in": "r²SCAN+rVV10", "starting_structure": "a measured one from the Crystallography Open Database"}, "values": {"refractive_index_at_long_wavelengths": 1.75, "electronic_permittivity": 3.06, "refractive_index_at_589_nm": 1.8, "refractive_index_at_589_nm_by_polarisation": {"at 51° from a": 1.66, "at 34° from b": 1.82, "at 39° from c": 1.9}, "birefringence_at_long_wavelengths": 0.217, "birefringence_at_589_nm": 0.238, "abbe_number": 21, "onset_of_direct_absorption_at_1_per_μm_eV": 3.48, "onset_above_band_gap_eV": 0.12, "onset_of_direct_absorption_at_10_per_μm_eV": 4.58, "direct_absorption_at_589_nm_per_μm": 0, "efficiency_of_an_ideal_solar_cell_0.5_μm_thick_by_direct_absorption_percent": 1.2}, "ground_state": {"method": "r²SCAN+rVV10", "program": "dft", "energy_above_hull_meV_per_atom": 188, "magnetic_order": "none"}, "notes_on_the_results": {"notes": ["Every transition is moved up by 0.89 eV, which makes the least direct gap 3.36 eV, as in HSE06. That is also its band gap.", "The transition across r²SCAN+rVV10's least direct gap, at the zone-boundary point k = (0.5, 0.5, 0.5), is forbidden or nearly so: its Kane energy 2|p|²/m is under 0.01 eV. The first transition at that point whose mean Kane energy is 1 eV or more lies 1.86 eV higher.", "Some polarisation reaches 1 per μm at 3.45 eV, and at 3.66 eV all of them do, a spread of 0.21 eV. The first polarisation lies at 46° from b and the last at 56° from b, 42° apart. In between, the strongest absorption falls back to 1.3 per μm, at 3.54 eV.", "Up to 10 eV, the mean ε₂, smoothed by 0.1 eV, has 5 peaks, of which the lowest in energy and the most prominent are 0.60 at 3.9 eV, 3.5 at 5.6 eV, 2.7 at 6.4 eV and 1.7 at 8.1 eV."]}, "run_times": {"this_property": ["HSE06 single point with band energies (66 atoms, 18 k-points, bands at 6 k-points): 63 s on 32 vCPUs (Intel Xeon).", "r²SCAN+rVV10 single point with independent-particle optics (66 atoms, 32 k-points, 16-point k-mesh for the optics, 251 bands, k·p interpolation between the k-points): 69 s on 16 vCPUs (Intel Xeon).", "r²SCAN+rVV10 single point with independent-particle optics (66 atoms, 32 k-points, 1 k-point for the optics, 85 empty bands): 57 s on 16 vCPUs (Intel Xeon).", "Together these used 67 vCPU-minutes."]}}